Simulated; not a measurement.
{"formula": "CaNpF6", "space_group": "Fm-3m", "property": "relaxed structure and formation energy", "method": {"name": "r²SCAN", "program": "dft", "known_error": "On compounds of Pa to Cm in our tests, with or without rVV10, it missed over 50 measured formation enthalpies by 0.07 to 0.08 eV per atom and 147 volumes by 2.2% on average."}, "notes": ["A learned potential took the relaxation's first steps, and DFT finished it. No distortion of lower symmetry was looked for, except any that an order of spins or orbitals brings, so the crystal may be unstable against one.", "The values with spin–orbit coupling rest on a further run, with no atom moved and the spins started along c. All the others leave it out. With Pa to Cm we haven't tested the coupling's effect on the formation energy against measurement, and it can differ much between functionals and between programs.", "The hull is built from a list of measured and predicted phases of these elements, in the same method. Most of those were relaxed by a learned potential and then loosely by DFT, which in a few left the potential's cell as it was.", "In our tests the cohesive energies of Th to Cm missed by up to 1 eV per atom.", "The formation energy is relative to fcc Ca, α-Np and F₂ molecules.", "A partly filled 5f shell has several states in r²SCAN, and a calculation can end in one that is up to 0.1 eV per atom above the lowest, with another gap and another ranking of the magnetic orders.", "The moments on neptunium are the spins alone, without the orbital moment, which opposes the spin and is usually as large or larger. The real moments on neptunium, and their order, may be quite different, or they may vanish.", "Neptunium has no stable isotope, so this crystal is radioactive.", "With spin–orbit coupling a gap in r²SCAN is usually too narrow, so it needn't be nearer the real one than the gap without.", "r²SCAN can choose the wrong magnetic order, or give one to a crystal that really has none."], "caution": "Some of these results are doubtful; see the notes after them.", "structure": {"cell": {"a": 8.844}, "sites": [["Ca", "4a", 0, 0, 0], ["Np", "4b", 0.5, 0.5, 0.5], ["F", "24e", 0.2546, 0, 0]], "relaxed_in": "r²SCAN", "before_relaxation": {"source": "a calculated one from the Open Quantum Materials Database", "left_out_as_compressed": true, "compared_with": "the relaxed cell, which is over 3% larger"}}, "values": {"formation_energy_eV_per_atom": -4.049, "energy_above_hull_meV_per_atom": 72, "cohesive_energy_eV_per_atom": 5.51, "band_gap_eV": 2.08, "gap_is_direct": false, "least_direct_gap_eV": 2.09, "density_g_per_cm3": 3.76, "volume_Å3_per_atom": 21.62, "magnetic_order": "ferromagnetic", "kind_of_order_is_decided_in_this_method": false, "net_moment_μB_per_formula_unit": 3.0, "formation_energy_with_spin_orbit_eV_per_atom": -4.049, "band_gap_with_spin_orbit_eV": 1.96, "dimensions_of_bonding": 3, "is_polar": false, "nearest_neighbours_Å": {"Np–F": 2.17, "Ca–F": 2.25}, "neighbours": {"Ca": "6 F at 2.25 Å [CaF₆ octahedron]", "Np": "6 F at 2.17 Å [NpF₆ octahedron]", "F": "1 Np at 2.17 Å and 1 Ca at 2.25 Å"}, "lowest_mixture_of_other_formulas": [{"formula": "NpF4", "space_group": "C2/c", "share_of_atoms": 0.625, "formation_energy_eV_per_atom": -4.0, "structure_is_from": "OQMD"}, {"formula": "CaF2", "space_group": "Fm-3m", "share_of_atoms": 0.375, "formation_energy_eV_per_atom": -4.245, "structure_is_from": "the Materials Project"}], "energy_above_that_mixture_meV_per_atom": 43}, "notes_on_the_results": {"notes": ["Through its 6 F, Ca shares corners with 6 Np. Through its 6 F, Np shares corners with 6 Ca.", "The crystal lies 72 meV per atom above another structure of this formula, one from our own calculations in space group Pmn2_1. That structure has a formation energy of −4.121 eV per atom and 12.7 Å³ per atom, and is listed with 16 atoms in its primitive cell. On its own mesh of k-points, that structure's gap is 1.5 eV in r²SCAN (a full calculation may find another magnetic order, and a gap that differs by about 1 eV).", "The relaxed crystal is itself among the listed phases, one from OQMD.", "The magnetic order is undecided, since the lowest states are too close to rank with confidence.", "The band gap is indirect, from L to Γ. Both edges of the gap belong to the majority spin. The least direct gap within one spin lies at L. r²SCAN puts the filled 5f levels of neptunium too high and the empty ones too low, so the real gap may be much wider than r²SCAN's, as it was by 1.5 to 2 eV in our tests of three dioxides."]}, "run_times": {"relaxation_and_ground_state": ["The learned potential PET-OMat, first guess at the structure, which DFT may not use (8 atoms): 8 s on 4 vCPUs (AMD EPYC).", "r²SCAN single point, 8 runs: from 5 s (8 atoms, 4×4×4 k-mesh, light settings) to 65 s (32 atoms, 16 k-points, spin-polarised, light settings) on 4 vCPUs (Intel Xeon), summing to 4.3 min.", "r²SCAN relaxation (8 atoms, 6×6×6 k-mesh, spin-polarised, 4 steps): 56 s on 4 vCPUs (Intel Xeon).", "r²SCAN single point with band energies, 3 runs (8 atoms, spin-polarised): from 22 s (6×6×6 k-mesh, bands at 13 k-points) to 29 s (6×6×6 k-mesh, bands at 33 k-points) on 4 vCPUs (Intel Xeon), summing to 78 s.", "r²SCAN+SOC single point with band energies (8 atoms, 4×4×4 k-mesh, bands at 10 k-points): 89 s on 4 vCPUs (Intel Xeon).", "r²SCAN+SOC single point with band energies (8 atoms, 4×4×4 k-mesh, with a search for the band edges over many further k-points): 49 s on 16 vCPUs (Intel Xeon).", "Together these used 46 vCPU-minutes."]}}